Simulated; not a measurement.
{"formula": "(VO)2P2O7", "space_group": "Pbcn", "property": "relaxed structure and formation energy", "method": {"name": "r²SCAN+U (U = 1 eV on V)", "program": "dft", "known_error": "On oxides and halides with a U in our tests, it missed measured formation enthalpies by 0.03 eV per atom and volumes by 1% on average. Its competing phases and elements may have used any of our builds. Put on one zero, their energies agreed within 0.13 meV per atom in nine of ten, but about one magnetic run in fifty ended in another state."}, "notes": ["A learned potential took the relaxation's first steps, and DFT finished it. No distortion of lower symmetry was looked for, except any that an order of spins or orbitals brings, so the crystal may be unstable against one.", "The hull is built from a list of measured and predicted phases of these elements, in the same method. Most of those were relaxed by a learned potential and then loosely by DFT, which in a few left the potential's cell as it was.", "The energies of the metals with a U, and of O₂, F₂ and Cl₂, each have a shift that is fitted to measured formation enthalpies.", "A label such as O1 counts that element's sites, in the structure's order.", "The measured crystal that matches it was made under high pressure, and may be only metastable at normal pressure.", "The formation energy is relative to V's fitted energy, black P (measured enthalpies usually start from red P or else from white P, which lies higher) and O₂'s fitted energy.", "Our list of phases has no other structure of this formula, so none was compared.", "In our tests on six oxides and oxyhalides of Ti or V with one d electron, the gap in r²SCAN with a U was 0.1 to 0.7 eV too narrow in three, but about 0.8 too wide in the three whose measured gaps are only 0.1 to 0.2 eV.", "r²SCAN+U can choose the wrong magnetic order, or give one to a crystal that really has none.", "A U can give moments to a compound with one d electron that really has none, as it does the metal SrVO₃, and VO₂, whose ions really pair."], "caution": "Some of these results are doubtful; see the notes after them.", "structure": {"cell": {"a": 8.396, "b": 9.525, "c": 7.448}, "sites": [["V", "8d", 0.1905, 0.0036, 0.0352], ["P", "8d", -0.0023, 0.2993, 0.543], ["O", "4c", 0, 0.6625, 0.25], ["O", "8d", 0.0001, 0.1368, 0.5282], ["O", "8d", 0.1554, 0.3524, 0.0358], ["O", "8d", 0.1446, 0.3641, 0.4626], ["O", "8d", 0.1808, 0.0316, 0.2489]], "relaxed_in": "r²SCAN+U (U = 1 eV on V)", "before_relaxation": {"source": "a measured one from the Crystallography Open Database", "space_group": "Pbcn", "cell": {"a": 8.362, "b": 9.536, "c": 7.571}, "sites": [["V", "8d", 0.1896, 0.0038, 0.0383], ["P", "8d", 0.0024, 0.2981, 0.5452], ["O", "4c", 0, 0.6692, 0.25], ["O", "8d", 0.0002, 0.1357, 0.5255], ["O", "8d", 0.1451, 0.3635, 0.0323], ["O", "8d", 0.1556, 0.3524, 0.4692], ["O", "8d", 0.1816, 0.0284, 0.2523]]}}, "values": {"formation_energy_eV_per_atom": -2.471, "energy_above_hull_meV_per_atom": 7, "band_gap_eV": 2.01, "gap_is_direct": true, "least_direct_gap_eV": 2.01, "density_g_per_cm3": 3.43, "volume_Å3_per_atom": 11.45, "magnetic_order": "antiferromagnetic", "kind_of_order_is_decided_in_this_method": true, "net_moment_μB_per_formula_unit": 0.0, "dimensions_of_bonding": 3, "is_polar": false, "nearest_neighbours_Å": {"P–O": 1.5, "V–O": 1.62}, "neighbours": {"V": "6 O (1 at 1.62 and 5 at 1.94 to 2.16 Å) [VO₆ octahedron, uneven bonds, angles 78 to 102°]", "P": "4 O (2 at 1.50, 1 at 1.55 and 1 at 1.58 Å)", "O1": "2 P at 1.58 Å (153° apart)", "O2": "1 P at 1.55 Å and 2 V at 2.08 and 2.10 Å", "O3 and O4": "1 P at 1.50 Å and 1 V at 1.94 to 1.95 Å (P–O–V 138 to 145°)", "O5": "2 V at 1.62 and 2.16 Å (161° apart)"}, "shortest_distances_of_other_pairs_Å": {"V–V": 3.24}, "lowest_mixture_of_other_formulas": [{"formula": "VO(PO4)", "space_group": "P4/n", "share_of_atoms": 0.538, "formation_energy_eV_per_atom": -2.397, "structure_is_from": "the Materials Project"}, {"formula": "VPO4", "space_group": "Cmcm", "share_of_atoms": 0.462, "formation_energy_eV_per_atom": -2.574, "structure_is_from": "the Materials Project"}], "energy_above_that_mixture_meV_per_atom": 7}, "measured": ["Measured at an unlisted temperature: a = 8.362 Å, b = 9.536 Å and c = 7.571 Å (Saito et al., Journal of Solid State Chemistry 153, 124, 2000; COD 1521873). That crystal was made under high pressure. The relaxed volume is 1.3% smaller. In the measured cell, the relaxed fractional coordinates put every atom within 0.16 Å of its measured place.", "Measured on V2P2O9 (Pca21): volume 11.83 Å³/atom (diffraction).", "Measured on V2P2O9 (Pca21): volume 11.76 Å³/atom (120 K, diffraction)."], "notes_on_the_results": {"notes": ["Through its 6 O, V shares an edge with 1 V, and corners with 2 V (V–O–V 161°) and 4 P. Through its 4 O, P shares corners with 4 V and 1 P (P–O–P 153°).", "The relaxed crystal is itself among the listed phases, one from the Materials Project, and the Materials Project or the COD lists a sample in its space group.", "Occupations of the d shells' natural orbitals, out of 1 for each spin, with U = 1 eV on V: V, majority 0.99, 0.36, 0.30, 0.28, 0.22 and minority 0.31, 0.22 × 2, 0.20, 0.07.", "The electrons with a U may settle in several states, and this is the lowest that a search found in this cell.", "The band gap is direct, at Γ. The valence bands are as high at a point near k = (0.25, 0, 0), to within 0.01 eV. Here k is in the reciprocal axes of the conventional cell."]}, "run_times": {"relaxation_and_ground_state": ["The learned potential PET-OMat, first guess at the structure, which DFT may not use (52 atoms): 16 s on 4 vCPUs (AMD EPYC).", "r²SCAN+U single point, 40 runs: from 8 s (52 atoms, 3×3×3 k-mesh, light settings) to 1.7 min (52 atoms, 72 k-points, spin-polarised) on 16 vCPUs (AMD EPYC), summing to 21 min.", "r²SCAN+U search for the lowest filling of the orbitals, 2 runs (52 atoms, 4 k-points, spin-polarised, light settings): 48 to 82 s each on 4 vCPUs (AMD EPYC).", "r²SCAN+U relaxation (52 atoms, 3×3×3 k-mesh, spin-polarised, 8 steps): 46 s on 16 vCPUs (AMD EPYC).", "r²SCAN+U single point with band energies, 2 runs (52 atoms, 72 k-points, spin-polarised): 85 s (bands at 33 k-points) and 1.9 min (bands at 44 k-points) on 16 vCPUs (AMD EPYC).", "Together these used 6.9 vCPU-hours."]}}